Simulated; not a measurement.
{"formula": "Sc4CoRh3", "space_group": "Pmmm", "property": "relaxed structure and formation energy", "method": {"name": "r²SCAN", "program": "dft", "known_error": "On magnetic metals in our tests, it missed measured formation enthalpies by 0.08 eV per atom and volumes by 2% on average. Its competing phases and elements may have used any of our builds. Put on one zero, their energies agreed within 0.13 meV per atom in nine of ten, but about one magnetic run in fifty ended in another state."}, "notes": ["A learned potential took the relaxation's first steps, and DFT finished it. No distortion of lower symmetry was looked for, except any that an order of spins or orbitals brings, so the crystal may be unstable against one.", "The hull is built from a list of measured and predicted phases of these elements, in the same method. Most of those were relaxed by a learned potential and then loosely by DFT, which in a few left the potential's cell as it was.", "In our tests the cohesive energies of 22 transition metals missed by 0.4 eV per atom on average, and a compound carries its elements' errors in proportion.", "The states at the Fermi level are averaged over about 0.1 eV.", "A label such as Sc1 counts that element's sites, in the structure's order.", "The formation energy is relative to hcp Sc (ferromagnetic in r²SCAN, unlike the real metal; the moments lower that metal by about 40 meV per Sc atom), ferromagnetic fcc Co (lower in r²SCAN than its usual form) and fcc Rh.", "r²SCAN puts the magnetic metals Cr, Fe and Co too low in energy beside many of their compounds, so one that has been made can seem unstable, most of all where that element is among its competing phases. In our tests, the formation energies of CoSb, Co₂P, Zr₂Co, HfCo₂, FeGe, FeSi and Cr₃Si lay about 0.1 to 0.2 eV per atom above measured ones, but those of Pt's alloys with Cr or Fe (CrPt₃, FePt, FePt₃ and Fe₃Pt) lay about as far below.", "r²SCAN can give a metal moments that are too large, or that the real one lacks, and can choose the wrong order."], "values": {"formation_energy_eV_per_atom": -0.879, "energy_above_hull_meV_per_atom": 3, "cohesive_energy_eV_per_atom": 5.52, "band_gap_eV": 0.0, "states_at_fermi_level_per_eV_per_atom": 0.29, "unenhanced_sommerfeld_coefficient_mJ_per_K2_per_mol_of_atoms": 0.67, "density_g_per_cm3": 6.95, "volume_Å3_per_atom": 16.34, "magnetic_order": "antiferromagnetic", "kind_of_order_is_decided_in_this_method": true, "net_moment_μB_per_formula_unit": 0.0, "dimensions_of_bonding": 3, "is_polar": false, "nearest_neighbours_Å": {"Sc–Co": 2.74, "Sc–Rh": 2.77}, "neighbours": {"Sc1": "4 Co at 2.77 Å, 4 Rh at 2.77 Å and 6 Sc at 3.18 Å", "Sc2": "8 Rh at 2.77 Å and 6 Sc (2 at 3.18 and 4 at 3.23 Å)", "Sc3": "2 Co at 2.74 Å, 6 Rh (4 at 2.77 and 2 at 2.80 Å) and 6 Sc (4 at 3.18 and 2 at 3.23 Å)", "Co": "8 Sc (4 at 2.74 and 4 at 2.77 Å), 2 Co at 3.18 Å and 4 Rh at 3.20 Å", "Rh1": "8 Sc (4 at 2.77 and 4 at 2.80 Å) and 6 Rh (2 at 3.18 and 4 at 3.21 Å)", "Rh2": "8 Sc at 2.77 Å, 4 Rh (2 at 3.18 and 2 at 3.21 Å) and 2 Co at 3.20 Å"}, "lowest_mixture_of_other_formulas": [{"formula": "Sc3CoRh2", "space_group": "P4/mmm", "share_of_atoms": 0.75, "formation_energy_eV_per_atom": -0.818, "structure_is_from": "Alexandria"}, {"formula": "ScRh", "space_group": "Pm-3m", "share_of_atoms": 0.25, "formation_energy_eV_per_atom": -1.075, "structure_is_from": "the Materials Project"}], "energy_above_that_mixture_meV_per_atom": 3}, "structure": {"cell": {"a": 3.183, "b": 4.527, "c": 9.071}, "sites": [["Sc", "1a", 0, 0, 0], ["Sc", "1c", 0, 0, 0.5], ["Sc", "2r", 0, 0.5, 0.246], ["Co", "1f", 0.5, 0.5, 0], ["Rh", "1h", 0.5, 0.5, 0.5], ["Rh", "2s", 0.5, 0, 0.2499]], "relaxed_in": "r²SCAN", "before_relaxation": {"source": "a calculated one from the Alexandria database", "space_group": "Pmmm", "cell": {"a": 3.198, "b": 4.539, "c": 9.064}, "sites": [["Sc", "1a", 0, 0, 0], ["Sc", "1c", 0, 0, 0.5], ["Sc", "2r", 0, 0.5, 0.2429], ["Co", "1f", 0.5, 0.5, 0], ["Rh", "1h", 0.5, 0.5, 0.5], ["Rh", "2s", 0.5, 0, 0.2487]]}}, "notes_on_the_results": {"notes": ["Another structure of this formula, one built by analogy with a form of Sc₄CoPd₃, in space group P4/mmm, lies 3 meV per atom below the crystal, which counts as a tie, and has nearly the same volume.", "The relaxed crystal is itself among the listed phases, one from Alexandria.", "It has no gap, as the valence and conduction bands overlap, by at least 0.63 eV."]}, "run_times": {"relaxation_and_ground_state": ["The learned potential PET-OMat, first guess at the structure, which DFT may not use (8 atoms): 9 s on 4 vCPUs (Intel Xeon).", "r²SCAN single point, 9 runs (8 atoms): from 6 s (240 k-points, light settings) to 23 s (320 k-points, spin-polarised, light settings) on 4 vCPUs (AMD EPYC), summing to 2.2 min.", "r²SCAN single point, 12 runs (spin-polarised): from 10 s (16 atoms, 135 k-points, light settings) to 34 s (16 atoms, 320 k-points) on 16 vCPUs (AMD EPYC), summing to 3.6 min.", "r²SCAN relaxation, 3 runs (spin-polarised): from 16 s (8 atoms, 288 k-points, 5 steps) to 53 s (16 atoms, 320 k-points, 4 steps) on 16 vCPUs (AMD EPYC), summing to 91 s.", "r²SCAN single point with band energies, 3 runs (16 atoms, 320 k-points, spin-polarised): from 34 s (bands at 17 k-points) to 53 s (bands at 174 k-points) on 16 vCPUs (AMD EPYC), summing to 2.2 min.", "Together these used 2.1 vCPU-hours."]}}